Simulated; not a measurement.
{"formula": "TiSiSb", "space_group": "P4/nmm", "property": "relaxed structure and formation energy", "method": {"name": "r²SCAN", "program": "dft", "known_error": "On compounds other than oxides and halides in our tests, it missed measured formation enthalpies by 0.06 eV per atom and volumes by 1.6% on average. Its competing phases and elements may have used any of our builds. Put on one zero, their energies agreed within 0.13 meV per atom in nine of ten, but about one magnetic run in fifty ended in another state."}, "notes": ["A learned potential took the relaxation's first steps, and DFT finished it. No distortion of lower symmetry was looked for, except any that an order of spins or orbitals brings, so the crystal may be unstable against one.", "The values with spin–orbit coupling rest on a further run, with no atom moved. All the others leave it out.", "The hull is built from a list of measured and predicted phases of these elements, in the same method. Most of those were relaxed by a learned potential and then loosely by DFT, which in a few left the potential's cell as it was.", "In our tests the cohesive energies of 22 transition metals missed by 0.4 eV per atom on average, and a compound carries its elements' errors in proportion.", "The states at the Fermi level are averaged over about 0.1 eV.", "The formation energy is relative to ω-Ti (lower in r²SCAN than its usual form), diamond Si and rhombohedral Sb.", "Our list of phases has no other structure of this formula, so none was compared."], "values": {"formation_energy_eV_per_atom": -0.479, "energy_above_hull_meV_per_atom": 51, "cohesive_energy_eV_per_atom": 4.44, "band_gap_eV": 0.0, "states_at_fermi_level_per_eV_per_atom": 0.42, "unenhanced_sommerfeld_coefficient_mJ_per_K2_per_mol_of_atoms": 1.0, "density_g_per_cm3": 6.1, "volume_Å3_per_atom": 17.93, "magnetic_order": "none", "formation_energy_with_spin_orbit_eV_per_atom": -0.478, "band_gap_with_spin_orbit_eV": 0.0, "states_at_fermi_level_with_spin_orbit_per_eV_per_atom": 0.43, "dimensions_of_bonding": 3, "is_polar": false, "nearest_neighbours_Å": {"Si–Si": 2.56, "Ti–Si": 2.68, "Ti–Sb": 2.82}, "neighbours": {"Ti": "4 Si at 2.68 Å and 5 Sb (4 at 2.82 and 1 at 3.08 Å)", "Si": "4 Si at 2.56 Å and 4 Ti at 2.68 Å", "Sb": "5 Ti (4 at 2.82 and 1 at 3.08 Å) and 4 Sb at 3.19 Å"}, "shortest_distances_of_other_pairs_Å": {"Ti–Ti": 3.62, "Si–Sb": 3.63}, "lowest_mixture_of_other_formulas": [{"formula": "TiSi", "space_group": "Pnma", "share_of_atoms": 0.667, "formation_energy_eV_per_atom": -0.796, "structure_is_from": "the Materials Project"}, {"formula": "Sb", "share_of_atoms": 0.333}], "energy_above_that_mixture_meV_per_atom": 51}, "structure": {"origin_choice": 2, "cell": {"a": 3.621, "c": 8.204}, "sites": [["Ti", "2c", 0.25, 0.25, 0.2405], ["Si", "2a", 0.75, 0.25, 0], ["Sb", "2c", 0.25, 0.25, 0.6164]], "relaxed_in": "r²SCAN", "before_relaxation": {"source": "a calculated one from the Open Quantum Materials Database", "space_group": "P4/nmm", "origin_choice": 2, "cell": {"a": 3.633, "c": 8.198}, "sites": [["Ti", "2c", 0.25, 0.25, 0.2405], ["Si", "2a", 0.75, 0.25, 0], ["Sb", "2c", 0.25, 0.25, 0.6175]]}}, "notes_on_the_results": {"notes": ["The relaxed crystal is itself among the listed phases, one built by analogy with a form of TiGeSb.", "No lower state came from starting with parallel or opposed spins."]}, "run_times": {"relaxation_and_ground_state": ["The learned potential PET-MAD, first guess at the structure, which DFT may not use (6 atoms): 8 s on 4 vCPUs (AMD EPYC).", "r²SCAN single point, 13 runs: from 4 s (6 atoms, 100 k-points, spin-polarised) to 15 s (12 atoms, 196 k-points, spin-polarised, light settings) on 4 vCPUs, summing to 1.7 min.", "r²SCAN single point (12 atoms, 192 k-points, spin-polarised, light settings): 7 s on 16 vCPUs (AMD EPYC).", "r²SCAN relaxation (6 atoms, 384 k-points, 5 steps): 13 s on 4 vCPUs (Intel Xeon).", "r²SCAN single point with band energies (6 atoms, 384 k-points, bands at 205 k-points): 17 s on 4 vCPUs (Intel Xeon).", "r²SCAN single point with density of states (6 atoms, 216 k-points, 1,728-point k-mesh for the density of states): 11 s on 4 vCPUs (Intel Xeon).", "r²SCAN+SOC single point with density of states (6 atoms, 216 k-points, 1,728-point k-mesh for the density of states): 19 s on 16 vCPUs (Intel Xeon).", "Together these used 17 vCPU-minutes."]}}